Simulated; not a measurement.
{"formula": "Na", "space_group": "Im-3m", "property": "the elastic constants, and the bulk, shear and Young's moduli", "method": {"name": "small strains, starting from the crystal as relaxed in SCAN", "program": "VASP 6.6.1", "run_in": "SCAN", "as_run": ["VASP left the PAW compensation charge out of the functional (LNOAUGXC), except in each run's rough start in PBEsol.", "VASP strained the relaxed crystal, in SCAN."], "in_general": "The cell is strained slightly along each independent direction, its atoms are relaxed, and the elastic constants are read from the stresses, in the ground state's own method and magnetic order. The moduli are Hill's means for a dense polycrystal at 0 K. They say how a perfect crystal gives at first, and nothing of when it yields or breaks. Our DFT code, VASP or ABINIT gives the forces and stresses, and our own scripts fit the constants to them. Outside our DFT code they also relax the atoms, and they correct VASP's stress for its cutoff."}, "notes": ["VASP strained the relaxed crystal, in SCAN."], "caution": "Some of these results are doubtful; see the notes after them.", "structure": {"cell": {"a": 4.197}, "sites": [["Na", "2a", 0, 0, 0]], "relaxed_in": "SCAN", "starting_structure": "a measured one from the Crystallography Open Database"}, "values": {"bulk_modulus_in_GPa": 7.7, "shear_modulus_in_GPa": 2.8, "Young's_modulus_in_GPa": 7.5}, "notes_on_the_results": {"notes": ["Elastic constants in GPa (atoms relaxed under strains of about 2%): C₁₁ = 8.7, C₁₂ = 7.3, C₄₄ = 6.4.", "A polycrystal, by Hill's mean: bulk modulus 7.7 GPa, shear modulus 2.8 GPa, Young's modulus 7.5 GPa, Poisson's ratio 0.34. The crystal is so anisotropic that the mean is only a rough guide, since Reuss's and Voigt's bounds put the shear modulus between 1.5 and 4.1 GPa.", "VASP left the PAW compensation charge out of the functional (LNOAUGXC), except in each run's rough start in PBEsol. The crystal was first relaxed again with that setting, which made its volume 1.1% larger. This calculation doesn't test the error that LNOAUGXC itself brings.", "Each strained cell's stress is from a further run on its relaxed atoms, which was restarted until that stress changed by under 0.004 GPa."]}, "run_times": {"this_calculation": ["VASP, SCAN single point for the elastic constants, 3 runs (1 atom): from 31 s (5×5×5 k-mesh, light settings) to 18 min (22×22×22 k-mesh, restarted until its stress was steady) on 4 vCPUs, summing to 35 min.", "The learned potential PET-OMat, finite-difference Hessian to precondition DFT's relaxation for the elastic constants, 4 runs (1 atom): 2 to 15 s each on 4 vCPUs, summing to 28 s.", "VASP, SCAN relaxation for the elastic constants, 2 runs (1 atom, 3 steps): 4.8 min (11×11×11 k-mesh) and 5.7 min (15×15×15 k-mesh) on 4 vCPUs.", "VASP, SCAN relaxation in a fixed cell for the elastic constants, 2 runs (1 atom, 22×22×22 k-mesh, 1 step): 9.8 to 15 min each on 4 vCPUs (Intel Xeon).", "Together these used 4.7 vCPU-hours."]}}